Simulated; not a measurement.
{"formula": "Li2Tl2NpS4", "space_group": "C2/m", "property": "effective masses", "method": {"name": "r²SCAN without spin–orbit coupling or phonons, as the bare bands' conductivity masses, averaged over each edge's carriers at 300 K", "program": "The DFT code and BoltzTraP2 26.3.1"}, "notes": ["A carrier's mass is the harmonic mean over directions.", "The distance to the next band is the least at one k-point, among the states within 0.1 eV of the edge.", "A density-of-states mass is that of one band with both spins which would hold as many carriers.", "The moments are held in their order, which a real crystal may have lost at 300 K. Another order, even of nearly the same energy, can halve or double a heavy mass.", "In reality an actinide's 5f bands are much changed by spin–orbit coupling and by correlation, which are left out, so the figures for any edge that is made of them are only a rough guide.", "Coordinates of k are in the reciprocal axes of the conventional cell.", "The remaining notes are on the crystal's structure and ground state.", "A partly filled 5f shell has several states in r²SCAN, and a calculation can end in one that is up to 0.1 eV per atom above the lowest, with another gap and another ranking of the magnetic orders.", "The ground state's moments on neptunium are the spins alone, without the orbital moments that spin–orbit coupling brings. The real moments on neptunium, and their order, may be quite different, or they may vanish.", "r²SCAN puts the filled 5f levels of neptunium too high and the empty ones too low, so the real gap may be much wider than r²SCAN's.", "With spin–orbit coupling a gap in r²SCAN is usually too narrow, so it needn't be nearer the real one than the gap without.", "r²SCAN can choose the wrong magnetic order, or give one to a crystal that really has none."], "caution": "Some of these results are doubtful; see the notes after them.", "values": {"electron_mass_mₑ": 4.2, "electron_masses_by_direction_mₑ": {"at 17° from [101]": 2.7, "along b": 4.1, "at 21° from [10−1]": 11}, "electron_density_of_states_mass_mₑ": 5.3, "effective_density_of_conduction_states_at_300_K_per_cm3": 3e+20, "conduction_bottom_at": "zone-boundary point k = (0.5, 0.5, −0.5)", "distance_to_the_next_conduction_band_of_its_spin_eV": 0.03, "distance_to_the_conduction_bottom_of_the_other_spin_eV": 0.81, "hole_mass_mₑ": 3.6, "hole_masses_by_direction_mₑ": {"along b": 1.9, "at 9° from the normal to the ab plane": 4.9, "at 9° from a": 9.9}, "hole_density_of_states_mass_mₑ": 5.3, "effective_density_of_valence_states_at_300_K_per_cm3": 3.1e+20, "valence_top_at": "zone-boundary point k = (0.5, 0.5, 0)", "distance_to_the_next_valence_band_of_its_spin_eV": 0.04, "distance_to_the_valence_top_of_the_other_spin_eV": 0.15}, "structure": {"cell": {"a": 14.776, "b": 4.085, "c": 7.46, "beta": 110.68}, "sites": [["Li", "4i", 0.3167, 0, 0.0118], ["Tl", "4i", 0.1401, 0, 0.5605], ["Np", "2a", 0, 0, 0], ["S", "4i", 0.1953, 0, 0.1689], ["S", "4i", 0.4829, 0, 0.2275]], "relaxed_in": "r²SCAN", "starting_structure": "a calculated one from the Alexandria database"}, "ground_state": {"method": "r²SCAN", "program": "dft", "energy_above_hull_meV_per_atom": 24, "magnetic_order": "ferromagnetic", "kind_of_order_is_decided_in_this_method": false}, "notes_on_the_results": {"notes": ["HSE06 puts the valence top at zone-boundary point k = (0, 0, 0.5), so the holes' masses may differ from these.", "The gap of these bands, 1.11 eV, is well under HSE06's, 1.95, so their edges may be other states than the real ones, or have other shapes.", "The remaining notes are on the crystal's structure and ground state.", "The magnetic order is undecided, since the lowest states are too close to rank with confidence.", "The gap depends on the order: in r²SCAN and on the same k-points, another state, with opposed spins and no net moment, has a gap that is 0.07 eV wider."], "on_the_method": {"known_error": "We have no test on magnets or on bands as narrow as its electrons' and holes', whose masses depend strongly on the functional, and whose real carriers often hop as small polarons."}}, "run_times": {"this_property": ["r²SCAN single point with band energies, 5 runs (9 atoms, 240 k-points, spin-polarised): from 2.3 min (bands at 297 k-points) to 3.5 min (bands at 320 k-points) on 16 vCPUs (Intel Xeon), summing to 13 min.", "BoltzTraP2, band interpolation and Boltzmann transport (9 atoms, 7 bands, 608 irreducible k-points): 8 s on 4 vCPUs (Intel Xeon).", "Together these used 3.5 vCPU-hours."]}}